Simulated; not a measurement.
{"formula": "Na3Cr2H9", "space_group": "P-3m1", "property": "magnetic ground state among collinear orders", "method": {"name": "r²SCAN", "program": "dft", "known_error": "On insulators without a U in our tests, it told rightly whether a magnet has a net moment or is an antiferromagnet in 124 of 135, missed measured ordered moments by 0.4 μB on average, and gave an order to 9 of 22 that really have none. Its competing phases and elements may have used any of our builds. Put on one zero, their energies agreed within 0.13 meV per atom in nine of ten, but about one magnetic run in fifty ended in another state."}, "notes": ["The moments are spins alone, and a site's is that within a sphere whose radius is about 0.4 of its atom's shortest bond."], "caution": "Some of these results are doubtful; see the notes after them.", "structure": {"cell": {"a": 5.138, "c": 6.403}, "sites": [["Na", "1a", 0, 0, 0], ["Na", "2d", "1/3", "2/3", 0.3679], ["Cr", "2d", "1/3", "2/3", 0.8522], ["H", "3e", 0.5, 0, 0], ["H", "6i", 0.1843, 0.8157, 0.6952]], "relaxed_in": "r²SCAN", "starting_structure": "a calculated one from the Alexandria database"}, "values": {"magnetic_order": "antiferromagnetic", "kind_of_order_is_decided_in_this_method": true, "net_moment_μB_per_formula_unit": 0.0, "site_moments_μB": {"Cr": [2.03, -2.03]}, "list_of_orders": [{"order": "the ground state's order (spins opposed in all of the Cr–Cr pairs at 3.55 Å and all at 5.37 Å)", "energy_meV_per_magnetic_atom": -85}, {"order": "spins opposed in all of the Cr–Cr pairs at 3.55 Å and none at 5.37 Å", "energy_meV_per_magnetic_atom": -83}, {"order": "spins opposed in 2/3 of the Cr–Cr pairs at 3.55 Å and 2/3 at 5.37 Å", "energy_meV_per_magnetic_atom": -58}, {"order": "spins opposed in 2/3 of the Cr–Cr pairs at 3.55 Å and 1/3 at 5.37 Å", "energy_meV_per_magnetic_atom": -57}, {"order": "parallel spins", "energy_meV_per_magnetic_atom": 0}]}, "ground_state": {"method": "r²SCAN", "program": "dft", "energy_above_hull_meV_per_atom": 3}, "notes_on_the_results": {"notes": ["By their coarse meshes of k-points, the list's energies can be several meV off.", "Spins are opposed in all of the Cr–Cr pairs at 3.52 Å. The spins form alternating (001) layers, 1.9 to 4.5 Å apart.", "This is the lowest state found from nine collinear starts. The list's distances and energies, per Cr, are from rougher runs with fewer k-points, on the structure relaxed from parallel spins. With the two compared states relaxed and with the full k-points, this state lies 89 meV per Cr below parallel spins. The list leaves out further states, from −30 up.", "Without a U, the gap in r²SCAN of a compound with moments on an open d shell can be several times too narrow."]}}